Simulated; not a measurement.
{"material": "Cd₀.₈₁₂₅Mg₀.₁₈₇₅S₀.₈₁₂₅Te₀.₁₈₇₅/In₀.₅Ga₀.₅As₀.₆₂₅Sb₀.₃₇₅ on InAs(110)", "family": "junctions between semiconductors of different families", "design": {"substrate": "InAs", "face": "110", "first": "Cd0.8125Mg0.1875S0.8125Te0.1875", "second": "In0.5Ga0.5As0.625Sb0.375"}, "junction": "Cd₀.₈₁₂₅Mg₀.₁₈₇₅S₀.₈₁₂₅Te₀.₁₈₇₅/In₀.₅Ga₀.₅As₀.₆₂₅Sb₀.₃₇₅ on InAs(110)", "substrate": "InAs", "face": "110", "method": "VASP. Each layer is strained to the substrate's lattice and relaxed in r²SCAN+rVV10. Its band edges are HSE06's, plus the shift that spin–orbit coupling gives the valence edge in r²SCAN. A superlattice of the two, relaxed in r²SCAN, lines them up. An alloy's conduction edge is the centre of its lowest unfolded valley. Its valence edge comes from the centre of its cell's three top levels, split again by the standard three-band formula, with its parents' calculated splitting under this strain and the cell's own strength of spin–orbit coupling.", "check_against_measurements": {"summary": "Against 14 measured junctions between families, the barrier for holes missed by 0.38 eV on average and by up to 0.75. Ten have germanium or its tin alloy as one side, six of them from one laboratory, and all ten steps came out too large in size. Only two join a III–V to a II–VI, and both came out about 0.2 eV too small. The other two, with silicon and copper chloride, came out 0.6 eV too small, and silicon-rich layers were left out of these rules after that was seen. Ten were measured on (001), where the offset depends on the interface's make-up, and all were calculated on (110). Barriers for electrons missed by 0.34 on average, their changes were no better than predicting none, and the gaps weren't scored.", "properties": {"barrier for holes": {"bar": "missed, with values 0.38 eV off on average against a bar of 0.34, though its error in a change is 0.17 where predicting no change has 0.49", "least_change_taken_as_resolved": "0.65 eV"}}, "failed": {"barrier for electrons": "an error in a change of 0.34 eV, against a bar of 0.17 and 0.33 for predicting no change"}}, "limits": "The atoms are at rest and the interfaces abrupt. Each layer is taken as coherent and uniform, whether or not it could be grown so. This method's gaps are mostly too small, by up to about 0.3 eV in cubic III–V compounds, 0.5 in cubic II–VI ones and 0.9 in ZnO, so it can close a narrow gap that is really open. Real interfaces between families mix and dope each other, which is left out. Against the centre of the top levels in cells of 256 atoms, in r²SCAN without spin–orbit coupling, an alloy's valence edge was mostly within 0.04 eV, but up to 0.12 too low in alloys of very unlike anions, whose highest, partly localised level lay up to 0.18 above it. The small cell also mixes the valleys, so the conduction edge can lie 0.3 eV above the cell's lowest level, and is then uncertain by about 0.1.", "definition": "A barrier is the step in energy that a carrier meets in passing from the first layer into the second, as the mean of the superlattice's two interfaces. For electrons it is the second layer's conduction edge less the first's, and for holes the first layer's valence edge less the second's.", "barriers_eV": {"HSE06": {"electrons": -0.206, "holes": -1.212}, "HSE06 with spin–orbit coupling": {"electrons": -0.206, "holes": -1.271}}, "alignment_as_calculated": "of type I, with both carriers in the second layer, though its smaller barrier is near enough to zero for the method's error to change the type", "first_layer": {"material": "Cd0.8125Mg0.1875S0.8125Te0.1875", "cell": "one special quasirandom structure of 32 atoms", "unstrained_a_by_Vegards_law_A": 5.952, "mean_strain_in_plane_percent": 2.25, "strain_along_growth_axis_percent": -2.26, "mean_tensile_stress_in_plane_GPa": 2.1, "mean_bond_lengths_A": {"Cd–S": 2.577, "Cd–Te": 2.788, "Mg–S": 2.491, "Mg–Te": 2.77}, "band_gap_eV": {"HSE06": 1.764, "HSE06 with spin–orbit coupling": 1.69}, "HSE06_valleys_above_conduction_edge_eV": {"Γ": [0.0], "L": [1.64, 1.66, 1.89, 1.87], "X": [2.04, 2.05, 1.96], "Δ": [2.17, 2.17, 2.06]}, "splitting_of_top_two_valence_bands_from_its_parents_under_this_strain_eV": 0.146, "small_cells_own_highest_level_above_the_valence_edge_eV": 0.029, "structure_before_relaxing": {"cell_A": [[8.607, 0.0, 0.0], [0.0, 12.172, 0.0], [0.0, 0.0, 8.306]], "symbols": ["Cd", "S", "Cd", "S", "Cd", "S", "Cd", "S", "Cd", "S", "Cd", "S", "Cd", "S", "Cd", "S", "Cd", "Te", "Cd", "S", "Cd", "S", "Mg", "Te", "Cd", "Te", "Mg", "S", "Cd", "S", "Mg", "S"], "positions_A": [[0.0, 0.0, 1.038], [0.0, 1.522, 3.115], [2.152, 3.043, 3.115], [2.152, 4.564, 1.038], [0.0, 0.0, 5.191], [0.0, 1.522, 7.267], [2.152, 3.043, 7.267], [2.152, 4.564, 5.191], [0.0, 6.086, 1.038], [0.0, 7.608, 3.115], [2.152, 9.129, 3.115], [2.152, 10.65, 1.038], [0.0, 6.086, 5.191], [0.0, 7.608, 7.267], [2.152, 9.129, 7.267], [2.152, 10.65, 5.191], [4.303, 0.0, 1.038], [4.303, 1.522, 3.115], [6.455, 3.043, 3.115], [6.455, 4.564, 1.038], [4.303, 0.0, 5.191], [4.303, 1.522, 7.267], [6.455, 3.043, 7.267], [6.455, 4.564, 5.191], [4.303, 6.086, 1.038], [4.303, 7.608, 3.115], [6.455, 9.129, 3.115], [6.455, 10.65, 1.038], [4.303, 6.086, 5.191], [4.303, 7.608, 7.267], [6.455, 9.129, 7.267], [6.455, 10.65, 5.191]]}, "structure_after_relaxing": {"cell_A": [[8.607, 0.0, 0.0], [0.0, 12.172, 0.0], [0.0, 0.0, 8.227]], "symbols": ["Cd", "S", "Cd", "S", "Cd", "S", "Cd", "S", "Cd", "S", "Cd", "S", "Cd", "S", "Cd", "S", "Cd", "Te", "Cd", "S", "Cd", "S", "Mg", "Te", "Cd", "Te", "Mg", "S", "Cd", "S", "Mg", "S"], "positions_A": [[-0.006, -0.044, 0.99], [0.029, 1.474, 3.066], [1.988, 3.161, 3.083], [2.091, 4.612, 0.966], [-0.024, -0.004, 5.184], [-0.032, 1.546, 7.224], [2.145, 2.956, 7.21], [2.071, 4.602, 5.208], [-0.024, 6.112, 0.986], [-0.034, 7.717, 3.037], [2.015, 9.266, 3.073], [2.099, 10.684, 0.957], [0.103, 6.264, 5.151], [-0.036, 7.737, 7.229], [2.153, 9.069, 7.21], [2.097, 10.687, 5.208], [4.32, -0.224, 0.893], [4.26, 1.501, 3.07], [6.603, 3.016, 2.947], [6.507, 4.55, 0.914], [4.332, -0.187, 5.286], [4.336, 1.521, 7.224], [6.466, 2.831, 7.376], [6.499, 4.563, 5.239], [4.316, 5.941, 0.894], [4.337, 7.724, 3.048], [6.653, 9.276, 3.085], [6.517, 10.581, 0.974], [4.153, 6.076, 5.276], [4.349, 7.723, 7.234], [6.482, 9.094, 7.199], [6.519, 10.585, 5.197]]}}, "second_layer": {"material": "In0.5Ga0.5As0.625Sb0.375", "cell": "one special quasirandom structure of 32 atoms", "unstrained_a_by_Vegards_law_A": 6.037, "mean_strain_in_plane_percent": 0.81, "strain_along_growth_axis_percent": -0.39, "mean_tensile_stress_in_plane_GPa": 1.1, "mean_bond_lengths_A": {"Ga–As": 2.499, "Ga–Sb": 2.647, "In–As": 2.652, "In–Sb": 2.792}, "band_gap_eV": {"HSE06": 0.347, "HSE06 with spin–orbit coupling": 0.213}, "HSE06_valleys_above_conduction_edge_eV": {"Γ": [0.0], "L": [0.8, 0.74, 0.85, 0.89], "X": [1.49, 1.49, 1.3], "Δ": [1.45, 1.45, 1.31]}, "splitting_of_top_two_valence_bands_from_its_parents_under_this_strain_eV": 0.062, "small_cells_own_highest_level_above_the_valence_edge_eV": 0.052, "structure_before_relaxing": {"cell_A": [[8.607, 0.0, 0.0], [0.0, 12.172, 0.0], [0.0, 0.0, 8.496]], "symbols": ["In", "As", "In", "Sb", "In", "As", "In", "As", "In", "As", "In", "Sb", "Ga", "As", "Ga", "As", "In", "As", "In", "Sb", "Ga", "Sb", "Ga", "As", "Ga", "As", "Ga", "Sb", "Ga", "Sb", "Ga", "As"], "positions_A": [[0.0, 0.0, 1.062], [0.0, 1.522, 3.186], [2.152, 3.043, 3.186], [2.152, 4.564, 1.062], [0.0, 0.0, 5.31], [0.0, 1.522, 7.434], [2.152, 3.043, 7.434], [2.152, 4.564, 5.31], [0.0, 6.086, 1.062], [0.0, 7.608, 3.186], [2.152, 9.129, 3.186], [2.152, 10.65, 1.062], [0.0, 6.086, 5.31], [0.0, 7.608, 7.434], [2.152, 9.129, 7.434], [2.152, 10.65, 5.31], [4.303, 0.0, 1.062], [4.303, 1.522, 3.186], [6.455, 3.043, 3.186], [6.455, 4.564, 1.062], [4.303, 0.0, 5.31], [4.303, 1.522, 7.434], [6.455, 3.043, 7.434], [6.455, 4.564, 5.31], [4.303, 6.086, 1.062], [4.303, 7.608, 3.186], [6.455, 9.129, 3.186], [6.455, 10.65, 1.062], [4.303, 6.086, 5.31], [4.303, 7.608, 7.434], [6.455, 9.129, 7.434], [6.455, 10.65, 5.31]]}, "structure_after_relaxing": {"cell_A": [[8.607, 0.0, 0.0], [0.0, 12.172, 0.0], [0.0, 0.0, 8.504]], "symbols": ["In", "As", "In", "Sb", "In", "As", "In", "As", "In", "As", "In", "Sb", "Ga", "As", "Ga", "As", "In", "As", "In", "Sb", "Ga", "Sb", "Ga", "As", "Ga", "As", "Ga", "Sb", "Ga", "Sb", "Ga", "As"], "positions_A": [[-0.052, 0.145, 1.027], [0.005, 1.521, 3.254], [2.176, 3.003, 3.344], [2.226, 4.682, 1.114], [-0.034, -0.085, 5.327], [-0.112, 1.65, 7.352], [2.09, 3.132, 7.307], [2.127, 4.793, 5.277], [-0.033, 6.314, 1.04], [-0.109, 7.613, 3.352], [2.169, 8.997, 3.311], [2.098, 10.55, 0.975], [-0.031, 6.127, 5.318], [-0.001, 7.711, 7.261], [2.092, 9.103, 7.283], [2.225, 10.646, 5.373], [4.335, 0.011, 1.133], [4.305, 1.395, 3.376], [6.438, 2.995, 3.334], [6.403, 4.558, 0.998], [4.333, -0.183, 5.289], [4.399, 1.529, 7.293], [6.504, 3.126, 7.285], [6.487, 4.679, 5.372], [4.358, 6.195, 1.141], [4.412, 7.507, 3.261], [6.438, 8.99, 3.337], [6.493, 10.435, 1.092], [4.34, 6.025, 5.271], [4.306, 7.61, 7.395], [6.515, 9.095, 7.294], [6.378, 10.541, 5.284]]}}, "superlattice_before_relaxing": {"cell_A": [[8.607, 0.0, 0.0], [0.0, 12.172, 0.0], [0.0, 0.0, 33.463]], "symbols": ["Cd", "S", "Cd", "S", "Cd", "S", "Cd", "S", "Cd", "S", "Cd", "S", "Cd", "S", "Cd", "S", "Cd", "Te", "Cd", "S", "Cd", "S", "Mg", "Te", "Cd", "Te", "Mg", "S", "Cd", "S", "Mg", "S", "Cd", "S", "Cd", "S", "Cd", "S", "Cd", "S", "Cd", "S", "Cd", "S", "Cd", "S", "Cd", "S", "Cd", "Te", "Cd", "S", "Cd", "S", "Mg", "Te", "Cd", "Te", "Mg", "S", "Cd", "S", "Mg", "S", "In", "As", "In", "Sb", "In", "As", "In", "As", "In", "As", "In", "Sb", "Ga", "As", "Ga", "As", "In", "As", "In", "Sb", "Ga", "Sb", "Ga", "As", "Ga", "As", "Ga", "Sb", "Ga", "Sb", "Ga", "As", "In", "As", "In", "Sb", "In", "As", "In", "As", "In", "As", "In", "Sb", "Ga", "As", "Ga", "As", "In", "As", "In", "Sb", "Ga", "Sb", "Ga", "As", "Ga", "As", "Ga", "Sb", "Ga", "Sb", "Ga", "As"], "positions_A": [[8.6, 12.128, 0.99], [0.029, 1.474, 3.066], [1.988, 3.161, 3.083], [2.091, 4.612, 0.966], [8.583, 12.168, 5.184], [8.575, 1.546, 7.224], [2.145, 2.956, 7.21], [2.071, 4.602, 5.208], [8.583, 6.112, 0.986], [8.573, 7.717, 3.037], [2.015, 9.266, 3.073], [2.099, 10.684, 0.957], [0.103, 6.264, 5.151], [8.571, 7.737, 7.229], [2.153, 9.069, 7.21], [2.097, 10.687, 5.208], [4.32, 11.948, 0.893], [4.26, 1.501, 3.07], [6.603, 3.016, 2.947], [6.507, 4.55, 0.914], [4.332, 11.985, 5.286], [4.336, 1.521, 7.224], [6.466, 2.831, 7.376], [6.499, 4.563, 5.239], [4.316, 5.941, 0.894], [4.337, 7.724, 3.048], [6.653, 9.276, 3.085], [6.517, 10.581, 0.974], [4.153, 6.076, 5.276], [4.349, 7.723, 7.234], [6.482, 9.094, 7.199], [6.519, 10.585, 5.197], [8.6, 12.128, 9.217], [0.029, 1.474, 11.293], [1.988, 3.161, 11.31], [2.091, 4.612, 9.193], [8.583, 12.168, 13.411], [8.575, 1.546, 15.451], [2.145, 2.956, 15.437], [2.071, 4.602, 13.435], [8.583, 6.112, 9.213], [8.573, 7.717, 11.265], [2.015, 9.266, 11.301], [2.099, 10.684, 9.185], [0.103, 6.264, 13.379], [8.571, 7.737, 15.456], [2.153, 9.069, 15.438], [2.097, 10.687, 13.435], [4.32, 11.948, 9.12], [4.26, 1.501, 11.298], [6.603, 3.016, 11.174], [6.507, 4.55, 9.141], [4.332, 11.985, 13.514], [4.336, 1.521, 15.451], [6.466, 2.831, 15.603], [6.499, 4.563, 13.466], [4.316, 5.941, 9.122], [4.337, 7.724, 11.275], [6.653, 9.276, 11.313], [6.517, 10.581, 9.201], [4.153, 6.076, 13.504], [4.349, 7.723, 15.462], [6.482, 9.094, 15.426], [6.519, 10.585, 13.424], [8.555, 0.145, 17.482], [0.005, 1.521, 19.708], [2.176, 3.003, 19.798], [2.226, 4.682, 17.568], [8.573, 12.087, 21.782], [8.495, 1.65, 23.807], [2.09, 3.132, 23.762], [2.127, 4.793, 21.732], [8.574, 6.314, 17.495], [8.498, 7.613, 19.806], [2.169, 8.997, 19.766], [2.098, 10.55, 17.43], [8.576, 6.127, 21.772], [8.606, 7.711, 23.716], [2.092, 9.103, 23.738], [2.225, 10.646, 21.827], [4.335, 0.011, 17.588], [4.305, 1.395, 19.831], [6.438, 2.995, 19.789], [6.403, 4.558, 17.453], [4.333, 11.989, 21.744], [4.399, 1.529, 23.747], [6.504, 3.126, 23.74], [6.487, 4.679, 21.827], [4.358, 6.195, 17.596], [4.412, 7.507, 19.716], [6.438, 8.99, 19.791], [6.493, 10.435, 17.547], [4.34, 6.025, 21.725], [4.306, 7.61, 23.85], [6.515, 9.095, 23.749], [6.378, 10.541, 21.739], [8.555, 0.145, 25.986], [0.005, 1.521, 28.213], [2.176, 3.003, 28.303], [2.226, 4.682, 26.073], [8.573, 12.087, 30.286], [8.495, 1.65, 32.311], [2.09, 3.132, 32.266], [2.127, 4.793, 30.236], [8.574, 6.314, 25.999], [8.498, 7.613, 28.311], [2.169, 8.997, 28.271], [2.098, 10.55, 25.934], [8.576, 6.127, 30.277], [8.606, 7.711, 32.22], [2.092, 9.103, 32.242], [2.225, 10.646, 30.332], [4.335, 0.011, 26.092], [4.305, 1.395, 28.335], [6.438, 2.995, 28.293], [6.403, 4.558, 25.957], [4.333, 11.989, 30.248], [4.399, 1.529, 32.252], [6.504, 3.126, 32.244], [6.487, 4.679, 30.331], [4.358, 6.195, 26.1], [4.412, 7.507, 28.22], [6.438, 8.99, 28.296], [6.493, 10.435, 26.051], [4.34, 6.025, 30.23], [4.306, 7.61, 32.354], [6.515, 9.095, 32.253], [6.378, 10.541, 30.243]]}, "superlattice_after_relaxing": {"cell_A": [[8.607, 0.0, 0.0], [0.0, 12.172, 0.0], [0.0, 0.0, 33.463]], "symbols": ["Cd", "S", "Cd", "S", "Cd", "S", "Cd", "S", "Cd", "S", "Cd", "S", "Cd", "S", "Cd", "S", "Cd", "Te", "Cd", "S", "Cd", "S", "Mg", "Te", "Cd", "Te", "Mg", "S", "Cd", "S", "Mg", "S", "Cd", "S", "Cd", "S", "Cd", "S", "Cd", "S", "Cd", "S", "Cd", "S", "Cd", "S", "Cd", "S", "Cd", "Te", "Cd", "S", "Cd", "S", "Mg", "Te", "Cd", "Te", "Mg", "S", "Cd", "S", "Mg", "S", "In", "As", "In", "Sb", "In", "As", "In", "As", "In", "As", "In", "Sb", "Ga", "As", "Ga", "As", "In", "As", "In", "Sb", "Ga", "Sb", "Ga", "As", "Ga", "As", "Ga", "Sb", "Ga", "Sb", "Ga", "As", "In", "As", "In", "Sb", "In", "As", "In", "As", "In", "As", "In", "Sb", "Ga", "As", "Ga", "As", "In", "As", "In", "Sb", "Ga", "Sb", "Ga", "As", "Ga", "As", "Ga", "Sb", "Ga", "Sb", "Ga", "As"], "positions_A": [[8.574, 12.166, 0.839], [0.029, 1.303, 3.056], [1.98, 2.982, 3.081], [2.038, 4.567, 1.058], [8.585, 12.006, 5.173], [8.569, 1.402, 7.2], [2.146, 2.814, 7.165], [2.082, 4.465, 5.177], [8.589, 6.193, 0.875], [8.563, 7.62, 3.043], [2.011, 9.141, 2.977], [2.041, 10.543, 0.803], [0.087, 6.099, 5.112], [8.565, 7.584, 7.186], [2.154, 8.917, 7.129], [2.107, 10.542, 5.136], [4.322, 11.812, 0.779], [4.251, 1.313, 3.029], [6.6, 2.819, 2.796], [6.543, 4.488, 0.839], [4.34, 11.849, 5.276], [4.335, 1.376, 7.217], [6.456, 2.687, 7.285], [6.491, 4.384, 5.11], [4.299, 5.843, 0.875], [4.341, 7.616, 3.063], [6.65, 9.153, 3.037], [6.561, 10.459, 0.888], [4.171, 5.937, 5.275], [4.355, 7.568, 7.245], [6.475, 8.934, 7.146], [6.515, 10.437, 5.158], [8.603, 11.967, 9.183], [0.033, 1.3, 11.269], [2.003, 2.971, 11.215], [2.1, 4.47, 9.146], [8.606, 11.992, 13.402], [8.595, 1.416, 15.427], [2.159, 2.914, 15.386], [2.073, 4.446, 13.309], [8.583, 5.96, 9.172], [8.564, 7.56, 11.228], [2.027, 9.08, 11.201], [2.109, 10.526, 9.115], [0.127, 6.106, 13.35], [8.583, 7.605, 15.419], [2.168, 8.985, 15.397], [2.103, 10.506, 13.332], [4.327, 11.806, 9.119], [4.283, 1.328, 11.323], [6.616, 2.852, 11.078], [6.506, 4.395, 9.059], [4.325, 11.786, 13.545], [4.319, 1.376, 15.453], [6.447, 2.622, 15.446], [6.524, 4.403, 13.374], [4.325, 5.804, 9.15], [4.349, 7.542, 11.351], [6.646, 9.118, 11.234], [6.516, 10.419, 9.143], [4.16, 5.866, 13.598], [4.349, 7.532, 15.575], [6.464, 8.869, 15.256], [6.524, 10.422, 13.338], [8.555, 0.097, 17.651], [-0.009, 1.71, 19.713], [2.179, 3.188, 19.803], [2.267, 4.737, 17.478], [8.572, 12.264, 21.791], [8.498, 1.803, 23.835], [2.091, 3.286, 23.812], [2.118, 4.942, 21.774], [8.546, 6.241, 17.639], [8.493, 7.753, 19.825], [2.175, 9.131, 19.854], [2.17, 10.672, 17.549], [8.578, 6.299, 21.817], [8.605, 7.878, 23.76], [2.084, 9.273, 23.809], [2.216, 10.804, 21.894], [4.36, 0.139, 17.712], [4.318, 1.597, 19.885], [6.434, 3.22, 19.861], [6.331, 4.594, 17.441], [4.331, 12.139, 21.765], [4.402, 1.686, 23.765], [6.511, 3.277, 23.807], [6.493, 4.852, 21.919], [4.365, 6.302, 17.635], [4.413, 7.647, 19.738], [6.428, 9.162, 19.826], [6.439, 10.497, 17.545], [4.333, 6.17, 21.748], [4.298, 7.778, 23.857], [6.514, 9.259, 23.8], [6.384, 10.696, 21.786], [8.551, 0.305, 26.014], [0.002, 1.697, 28.229], [2.174, 3.18, 28.385], [2.226, 4.839, 26.13], [8.568, 12.26, 30.29], [8.491, 1.746, 32.358], [2.074, 3.201, 32.353], [2.134, 4.944, 30.364], [8.57, 6.467, 26.031], [8.499, 7.767, 28.337], [2.167, 9.163, 28.35], [2.096, 10.712, 26.009], [8.579, 6.295, 30.308], [8.605, 7.828, 32.269], [2.069, 9.232, 32.308], [2.221, 10.819, 30.419], [4.334, 0.17, 26.105], [4.3, 1.563, 28.334], [6.432, 3.164, 28.369], [6.396, 4.715, 26.02], [4.329, 12.192, 30.256], [4.415, 1.64, 32.324], [6.536, 3.239, 32.31], [6.481, 4.842, 30.421], [4.355, 6.359, 26.094], [4.409, 7.668, 28.201], [6.437, 9.151, 28.359], [6.491, 10.595, 26.107], [4.339, 6.217, 30.207], [4.295, 7.753, 32.328], [6.529, 9.21, 32.311], [6.373, 10.707, 30.317]]}, "run_times": ["r²SCAN+rVV10 relaxation of a strained layer in VASP, 2 runs (32 atoms): 2,772 to 3,108 s each on 16 vCPUs (AMD EPYC).", "r²SCAN and HSE06 levels of a strained layer in VASP, 2 runs (32 atoms): 1,516 to 3,397 s each on 16 vCPUs (AMD EPYC).", "r²SCAN levels of a strained layer, without and with spin–orbit coupling, in VASP, 2 runs (32 atoms): 565 to 1,430 s each on 16 vCPUs (AMD EPYC).", "r²SCAN relaxation of the superlattice in VASP, 2 runs (128 atoms): 4,514 to 5,460 s each on 60 vCPUs (AMD EPYC, Intel Xeon)."]}